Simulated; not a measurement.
{"fragment": "MoI4", "formula": "MoI4", "covered_by": "Mo*, 24 in the cell, or 19.4 a nm²", "face": "tetragonal MoSi₂(112)", "about": "Part of a network of reactions for the thermal atomic layer deposition of MoSi2 on itself. The slab was cut from the crystal at rev-vdW-DF2's lattice (a = 3.215, c = 7.867 Å), and is 8.3 Å thick, with its lowest 57% of atoms held and Si outermost. In rev-vdW-DF2 it had the lowest surface energy of 19 endings of 9 low-index faces that aren't polar, each in its smallest cell, at chemical potentials midway between those of the film's equilibria with its two neighbouring solids. In rev-vdW-DF2's tests of this slab with Cl, CO and an adatom, a finer k-mesh than the energies' moved an energy of adsorption by up to 0.02 eV (1.8%), a wider cell (where the site was the same) by 0.03 eV (2.3%), and more held layers by 0.09 eV (7.4%), where the percentages are of those energies' mean size. Its outer atoms shift off their symmetric places, in patterns that lie within 0.02 eV a cell of one another. The film is taken to be this form of the crystal, though it may grow in another, or be amorphous.", "method": "Plane-wave PAW DFT in our DFT code. rev-vdW-DF2 made the structures and vibrations, from starts that learned potentials proposed, and r²SCAN+rVV10, optB88-vdW and RPBE are single points on those structures. optB88-vdW is close kin to rev-vdW-DF2, so their agreement shows little. RPBE has no dispersion, so it binds large fragments too weakly, to the slab and to each other. A star marks what is adsorbed. Energies are electronic, with no zero-point energy unless they say so. PET-MAD ran with D3 dispersion. The slab is Mo24Si60, with its lowest 48 atoms held, in a cell of 1.24 nm² by 27.5 Å, with a dipole correction. Its k-mesh is 2×2 shifted for structures and 3×3 for energies, which are extrapolated from a Gaussian smearing of 0.2 eV. Each energy had a search for lower electronic states. rev-vdW-DF2's also tested for a magnet, and the other methods have spin only where it found one. In a bond or a structure the slab's atoms are marked (s) and the layer's (l), and z is from the slab's highest atom under the layer alone. Atoms count as bonded within 1.22 times the sum of their covalent radii plus 0.1 Å, and hollows of different stacking aren't told apart. Wavenumbers are with the slab held still, so by the reduced mass the stretch of a bond to one of its atoms is too low, by up to about half where that atom is much the lighter. The layer is held still too, so the stretch of a heavy atom's bond to one of its light atoms can be several times too low. The layer serves as the surface. Its atoms stay near their places in the lowest arrangement found in which all touch the slab, and none of the slab's moves by over about 1.8 Å. Each energy is taken against that layer alone. Whatever the equation names is added to the whole layer. Whether such a layer would form, or last at a process's temperature, isn't tested here.", "the_layer_alone_in_rev-vdW-DF2": {"copies_by_their_bonds": {"Mo to 1 Si": 9, "Mo to 2 Mo and 5 Si": 6, "Mo to 1 Mo and 2 Si": 3, "Mo to 1 Mo and 3 Si": 3, "Mo to 2 Si": 3}, "contacts_of_bonding_length_between_copies": {"Mo–Mo": 73}}, "known_errors": ["Against 9 binding energies of H, O and small molecules on Ru, Rh and Ir, derived from measurements, the mean absolute error was 0.33 eV (29% of the mean size) in rev-vdW-DF2, 0.49 (43%) in r²SCAN+rVV10, 0.33 (29%) in optB88-vdW and 0.29 (25%) in RPBE. In rev-vdW-DF2, all of them were too strong. RPBE's error is mostly that of NH₃ and two alkanes, which it binds too weakly or not at all. In rev-vdW-DF2, 7 differences between them of over 0.2 eV (0.61 on average) were 25% off, and 100% had the right sign. So rev-vdW-DF2 missed our pass mark (0.2 eV and 25%, with differences under 50% off and 85% right in sign). Trends between faces are barely tested. No measured case had a halogen, a precursor or a large ligand, or was on Mo or a compound.", "In all 26 whole reactions that were checked against tabulated enthalpies (of metal halides, carbonyls and RuO₄), all four methods put the way from the gaseous precursor to the film too far uphill, by a mean 1.6 to 1.9 eV a molecule (47% to 57% of the mean size). Their spread doesn't show this error, and how it's shared among the steps is unknown.", "That check is of clean faces. Among spectators only two values were checked, water's binding among O on Ru and CO's barrier to burning among O on Rh (with 0.44 of a layer, against the measured 0.5), and the mean absolute error was 0.18 eV (20% of the mean size) in rev-vdW-DF2, 0.33 (37%) in r²SCAN+rVV10, 0.18 (21%) in optB88-vdW and 0.27 (30%) in RPBE. These are too few for a pass.", "A lower arrangement may exist. A fragment that is no step's reactant has seldom had such a start.", "Of 161 random states and tops on covered faces, a search twice as long from another seed found one lower by over 0.1 eV for 29 (18%), by 1.12 eV at most, and only a higher one for 25. It found one for 1 of the 2 that had none.", "In 14 random cases with no spin in the narrower cells, VASP's r²SCAN+rVV10 gave the saddles' heights over their two ends within 0.008 eV of this program's on average (1.0% of their mean size), and 0.04 eV at worst."], "search": "The learned potential PET-MAD relaxed 112 starts, and then 96 changes to the lowest. The starts brought the free molecule down onto the layer, and as that could bond its centre to the surface, 72 more were docked. Another learned potential relaxed the lowest again, with more starts. DFT relaxed 5 of the proposed structures.", "reaction": "MoI4(g) → MoI4*", "its_energy_eV": {"covered": {"rev-vdW-DF2": -8.63, "r²SCAN+rVV10": -8.98, "optB88-vdW": -8.51, "RPBE": -6.44, "range": "2.54 eV, 31% of their mean size (0.47 eV without RPBE)", "signs": "agree"}}, "in_rev-vdW-DF2": {"bonded": "Mo to 3 Mo; I to 3 Mo; I to 1 Mo; I to 2 Mo (×2)", "bonds_to_the_slab_Å": {"Mo1–Mo(l)": [2.36, 2.71, 3.08], "I2–Mo(l)": [2.8, 2.85, 3.28], "I3–Mo(l)": [2.78], "I4–Mo(l)": [2.8, 2.87], "I5–Mo(l)": [2.83, 2.9]}, "own_bonds_Å": {"Mo1–I2": 3.07, "Mo1–I3": 2.94, "Mo1–I4": 2.83, "Mo1–I5": 2.94}, "bader_charge_e": -1.24, "bader_charges_e": {"Mo1": 0.44, "I2": -0.41, "I3": -0.44, "I4": -0.39, "I5": -0.43}, "work_function_eV": {"the_layer_alone": 4.26, "with_it": 4.28}, "wavenumbers_cm-1": "25 36 52 56 68 76 80 91 103 109 114 118 135 167 173", "structure_Å": "Mo1 0.00 0.00 3.96; I2 -2.56 1.59 4.60; I3 2.22 -1.38 5.31; I4 1.19 2.33 5.05; I5 -1.50 -2.49 4.41; Mo(l) 1.09 -0.30 1.89; Mo(l) -1.72 0.37 1.44; Mo(l) -0.13 2.28 2.50; Mo(l) -2.69 2.90 2.08; Mo(l) -3.66 -0.19 2.73; Mo(l) 3.29 -1.25 2.75; Mo(l) 2.97 2.52 2.90; Mo(l) -0.29 -4.20 2.41; Mo(l) -2.78 -2.72 1.90"}, "notes": ["So that value says nothing of the layer's effect, and isn't given."], "doubts": ["Some of these results are doubtful; see the notes after them."], "notes_on_the_results": {"doubts": ["MoI4* moves distant atoms of the slab or the layer by up to 0.95 Å, so its energy may include a change of the face itself.", "In rev-vdW-DF2 4 of 5 starts of MoI4* didn't stay as they were. The lowest of those became MoI2* + 2 I*, 2.51 eV below the given state, which may be short-lived.", "On PET-MAD 107 of 112 starts of MoI4* broke up, so it may split as it lands. Its state is only the lowest that stayed whole."]}, "run_times": ["a search for a fragment's layers with the learned potential PET-MAD (112 atoms): 2,851 s on 16 vCPUs (AMD EPYC).", "anneals by molecular dynamics, and relaxations with a learned potential, and not DFT (108 atoms): 99 s on one shared H100.", "relaxations with a learned potential, and not DFT, 2 runs (108 to 113 atoms): 1 to 26 s each on one shared H100.", "rev-vdW-DF2 relaxation of a slab in our DFT code, 10 runs (108 to 113 atoms): 120 to 1,546 s each on 16 vCPUs (AMD EPYC, Intel Xeon).", "rev-vdW-DF2 single point on a slab in our DFT code, with a search for lower electronic states, 4 runs (108 to 113 atoms): 69 to 436 s each on 16 vCPUs (AMD EPYC, Intel Xeon).", "a search for a fragment's poses with the learned potential PET-MAD (113 atoms): 2,438 s on 16 vCPUs (AMD EPYC).", "r²SCAN+rVV10 single point on a slab in our DFT code, with a search for lower electronic states, 2 runs (108 to 113 atoms): 220 to 256 s each on 16 vCPUs (AMD EPYC).", "optB88-vdW single point on a slab in our DFT code, with a search for lower electronic states, 2 runs (108 to 113 atoms): 135 to 208 s each on 16 vCPUs (Intel Xeon).", "RPBE single point on a slab in our DFT code, with a search for lower electronic states, 2 runs (108 to 113 atoms): 116 to 173 s each on 16 vCPUs (Intel Xeon).", "rev-vdW-DF2 force constants of an adsorbate by finite differences in our DFT code (113 atoms): 411 s on 16 vCPUs (AMD EPYC)."]}